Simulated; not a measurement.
{"formula": "Pd5Ge", "space_group": "C2/m", "property": "Bader charges", "method": {"name": "r²SCAN, with Bader's analysis of the density", "program": "our DFT code", "known_error": "In our tests on over 100 crystals, our DFT code's and VASP's mean charges of an element differed by 0.01 e in the median, and by about 0.3 e at most, in perchlorates, where our DFT code's match a calculation with all the electrons."}, "notes": ["A Bader charge is not an oxidation state: in a salt it's usually smaller, and in an alloy it also counts how the atoms share the space.", "Our own script averages the atoms' charges, and gives any maximum of the density on a bond between two like atoms of a non-metal or metalloid to those atoms.", "Electrons between the atoms, as in an electride, count as an atom's unless the density has a maximum there."], "caution": "The crystal's structure or ground state is in some doubt; see the notes after the results.", "structure": {"cell": {"a": 9.028, "b": 4.262, "c": 5.405, "beta": 120.54}, "sites": [["Pd", "2a", 0, 0, 0], ["Pd", "4i", 0.309, 0, 0.6758], ["Pd", "4i", 0.3573, 0, 0.2085], ["Ge", "2c", 0, 0, 0.5]], "relaxed_in": "r²SCAN", "starting_structure": "a calculated one from the Open Quantum Materials Database"}, "values": {"mean_charges_e": {"Pd": -0.12, "Ge": 0.58}, "mean_basin_volumes_Å3": {"Pd": 15.4, "Ge": 12.6}}, "ground_state": {"method": "r²SCAN", "program": "our DFT code", "energy_above_hull_meV_per_atom": 38, "magnetic_order": "none"}, "notes_on_the_results": {"notes": ["The remaining notes are on the crystal's structure and ground state.", "The crystal's relaxation moved far from the starting structure.", "The crystal lies 38 meV per atom above another structure of this formula, one from the Materials Project in space group C2/m too but with its atoms arranged differently."]}, "run_times": {"this_property": ["Our DFT code, r²SCAN single point with Bader charges (6 atoms, 972 k-points): 32 s on 4 vCPUs (AMD EPYC)."]}}